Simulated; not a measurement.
{"formula": "Na3BiCl6", "space_group": "R-3", "property": "spin–orbit splittings at the band edges", "method": {"name": "r²SCAN with spin–orbit coupling", "program": "dft", "known_error": "In our tests on 11 semiconductors with no atom heavier than tellurium, r²SCAN's split-off energies were typically 5% under the measured ones (in Carrier and Wei, arXiv:cond-mat/0403409), while its gaps are usually too narrow, and its spin splittings have had only one test against measurement (Sakano et al., arXiv:1205.3005)."}, "notes": ["The bands, and so the gap, were made self-consistent with spin–orbit coupling, with no atom moved.", "The crystal has an inversion, which with time reversal keeps every level twofold, so no band's spins are split.", "Coordinates of k are in the reciprocal axes of the conventional cell.", "The remaining notes are on the crystal's structure and ground state.", "Without spin–orbit coupling, the gap in r²SCAN+rVV10 of a compound of Pb, Bi or Po can be far wider than the real one, as it is in PbTe and Bi₂Te₃.", "With spin–orbit coupling a gap in r²SCAN+rVV10 is usually too narrow, so it needn't be nearer the real one than the gap without."], "caution": "The crystal's structure or ground state is in some doubt; see the notes after the results.", "values": {"r²SCAN_gap_without_the_coupling_eV": 4.41, "r²SCAN_gap_with_the_coupling_eV": 3.3, "valence_top_at": "zone-boundary point k = (0, 0, 1.5)", "conduction_bottom_at": "Γ", "valence_spin_splitting_meV": 0, "valence_spin_splitting_coefficient_α_eV_Å": 0, "conduction_spin_splitting_meV": 0, "conduction_spin_splitting_coefficient_α_eV_Å": 0}, "structure": {"cell": {"a": 6.973, "c": 19.051}, "sites": [["Na", "3a", 0, 0, 0], ["Na", "6c", 0, 0, 0.3076], ["Bi", "3b", 0, 0, 0.5], ["Cl", "18f", 0.0197, 0.3164, 0.5876]], "relaxed_in": "r²SCAN+rVV10", "starting_structure": "a calculated one, made by putting other elements into a structure from the Materials Project or the Crystallography Open Database and relaxing it with the learned potential PET-OMat"}, "ground_state": {"method": "r²SCAN+rVV10", "program": "dft", "energy_above_hull_meV_per_atom": 20, "magnetic_order": "none"}, "notes_on_the_results": {"notes": ["Without the coupling, the conduction edge at the zone-boundary point k = (0.5, 0, 0.5) has three levels within 707 meV. With it, the second pair of levels there lies 1.75 eV higher than the first, and the third 2.17 eV higher. The closest fit to one threefold level has a split-off energy of 1.90 eV. That doesn't count as a value, since levels so far apart may be unrelated, and fit by chance.", "Without the coupling, the valence edge isn't a threefold level that lies clear of the other bands, so it gets no split-off energy.", "The remaining notes are on the crystal's structure and ground state.", "Another structure of this formula, one built by analogy with a form of Na₃GdI₆, in space group C2, lies 11 meV per atom below the crystal."]}, "run_times": {"this_property": ["r²SCAN single point, 2 runs (10 atoms): 8 s (50 k-points) and 17 s (162 k-points) on 4 vCPUs (Intel Xeon).", "r²SCAN single point with band energies, 2 runs (10 atoms, 50 k-points): 12 s (bands at 17 k-points) and 21 s (bands at 41 k-points) on 4 vCPUs (Intel Xeon).", "r²SCAN+SOC single point with band energies (10 atoms, 50 k-points, with a search for the band edges over many further k-points): 6 s on 16 vCPUs (Intel Xeon).", "Together these used 5.5 vCPU-minutes."]}}